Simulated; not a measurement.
{"fragment": "Co(CH2CHCH)(CO)3", "formula": "CoC6H4O3", "face": "CoAl(110)", "about": "Part of a network of reactions for the thermal atomic layer deposition of CoAl on itself. The slab was cut from the crystal at rev-vdW-DF2's lattice (a = 2.839 Å), and is 6.2 Å thick, with its lowest 50% of atoms held and Al and Co outermost. It's the face that NiAl and RhAl have lowest in rev-vdW-DF2, and its surface energy is 5% above that of CoAl's own lowest, (210), at the middle of the film's range of chemical potentials. In rev-vdW-DF2's tests of this slab with Cl, CO and an adatom, a finer k-mesh than the energies' moved an energy of adsorption by up to 0.02 eV (0.8%), a wider cell (where the site was the same) by 0.006 eV (0.3%), and more held layers by 0.04 eV (1.9%), where the percentages are of those energies' mean size. The clean slab has no moment in rev-vdW-DF2, but r²SCAN+rVV10 has a magnetic state that is 41 meV an atom lower, which isn't used.", "method": "Plane-wave PAW DFT. rev-vdW-DF2 made the structures and vibrations, from starts that learned potentials proposed, and r²SCAN+rVV10, optB88-vdW and RPBE are single points on those structures. optB88-vdW is close kin to rev-vdW-DF2, so their agreement shows little, and RPBE has no dispersion, so it binds large fragments too weakly. A star marks what is adsorbed. Each fragment is alone in its cell on a clean face, where a film that grows is crowded and rough. Energies are electronic, with no zero-point energy unless they say so. The slab is Al56Co56, with its lowest 56 atoms held, in a cell of 1.60 nm² by 25 Å, with a dipole correction. Its k-mesh is 2×2 shifted for structures and 2×2 shifted for energies, which are extrapolated from a Gaussian smearing of 0.2 eV. Each energy had a search for lower electronic states. rev-vdW-DF2's also tested for a magnet, and the other methods have spin only where it found one. Free molecules and solids were relaxed in rev-vdW-DF2 too, in cells and meshes of their own, and each method has one cutoff for them and the slab. Atoms count as bonded within 1.22 times the sum of their covalent radii plus 0.1 Å, and hollows of different stacking aren't told apart. Wavenumbers are with the slab held still, so by the reduced mass the stretch of a bond to one of its atoms is too low, by up to about half where that atom is much the lighter.", "search": "The learned potential PET-MAD relaxed 112 starts, which were made by docking it at random sites. It then tried 96 changes to the lowest. Another learned potential relaxed 144 more starts. DFT relaxed 4 of the proposed structures.", "known_errors": ["Against 9 binding energies of H, O and small molecules on Ru, Rh and Ir, derived from measurements, the mean absolute error was 0.33 eV (29% of the mean size) in rev-vdW-DF2, 0.49 (43%) in r²SCAN+rVV10, 0.33 (29%) in optB88-vdW and 0.29 (25%) in RPBE. In rev-vdW-DF2, all of them were too strong. RPBE's error is mostly that of NH₃ and two alkanes, which it binds too weakly or not at all. In rev-vdW-DF2, 7 differences between them of over 0.2 eV (0.61 on average) were 25% off, and 100% had the right sign. So rev-vdW-DF2 missed our pass mark (0.2 eV and 25%, with differences under 50% off and 85% right in sign). Trends between faces are barely tested. No measured case had a halogen, a precursor or a large ligand, or was on Mo or a compound.", "In all 26 whole reactions that were checked against tabulated enthalpies (of metal halides, carbonyls and RuO₄), all four methods put the way from the gaseous precursor to the film too far uphill, by a mean 1.6 to 1.9 eV a molecule (47% to 57% of the mean size). Their spread doesn't show this error, and how it's shared among the steps is unknown.", "A random 75 early fragments were searched again, about three times as hard and from another seed. In rev-vdW-DF2 that found a state over 0.1 eV lower (3% of a mean formation energy) in 6 of them, by at most 0.8 eV. The larger ones among them had had about 50 to 65 starts on PET-MAD, where later ones have 112."], "first_starts_that_became_something_else_on_PET-MAD": {"Co(CH2CHCH)(CO)2* + CO*": 41, "Co(CH2CHCH)(CO)* + 2 CO*": 6, "Co(CHCHCH)(CO)2* + CO* + H*": 3, "Co(CH2CHCHCO)(CO)2*": 2, "others": 7}, "formation_energy_eV": {"reaction": "Co(solid) + 6 CH4(g) + 3 H2O(g) → Co(CH2CHCH)(CO)3* + 13 H2(g)", "rev-vdW-DF2": 6.06, "r²SCAN+rVV10": 7.1, "optB88-vdW": 5.91, "RPBE": 8.27, "range": "2.36 eV, 35% of their mean size (1.19 eV without RPBE)", "signs": "agree"}, "in_rev-vdW-DF2": {"bonded": "Co to 1 Al and 2 Co; C to 1 Al and 2 Co; C to 1 Co (×3); C to 1 Al and 1 Co", "bonds_to_the_slab_Å": {"Co1–Al(s)": [2.35], "Co1–Co(s)": [2.52, 2.54], "C2–Al(s)": [2.04], "C2–Co(s)": [2.23, 2.3], "C4–Co(s)": [1.99], "C6–Co(s)": [2.12], "C6–Al(s)": [2.36], "C9–Co(s)": [1.86], "C13–Co(s)": [1.86]}, "own_bonds_Å": {"Co1–C2": 2.26, "C2–C4": 1.45, "C4–C6": 1.45, "Co1–C9": 1.94, "C9–O10": 1.19, "Co1–C11": 1.76, "C11–O12": 1.15, "Co1–C13": 1.94, "C13–O14": 1.19}, "bader_charge_e": -1.89, "bader_charges_e": {"Co1": 0.3, "C2": -0.73, "C4": -0.1, "C6": -0.38, "C9": 0.65, "O10": -1.11, "C11": 0.94, "O12": -1.11, "C13": 0.64, "O14": -1.11}, "work_function_eV": {"clean": 5.01, "with_it": 5.25}, "d_band_centre_of_the_bonded_atoms_when_clean_eV": -0.72, "moment_of_the_cell_μB": 1.7, "largest_move_of_a_slab_atom_Å": 0.25, "wavenumbers_cm-1": "49 55 58 60 98 112 133 176 186 229 233 253 325 330 345 390 397 402 410 424 468 481 522 523 546 738 778 868 943 977 1019 1144 1170 1328 1389 1739 1753 2001 2602 2874 3004 3020", "poses_and_their_eV_above_it_on_the_structures_mesh": [["Co to 1 Al and 2 Co; C to 1 Al and 2 Co; C to 1 Co (×3); C to 1 Al and 1 Co", 0.0], ["Co to 1 Al and 2 Co; C to 2 Al and 1 Co; C to 1 Co (×3); C to 1 Al and 2 Co; H to 1 Co", 0.12]], "structure_Å": "Co1 0.00 0.00 1.84; C2 1.29 -1.82 1.46; H3 0.73 -2.76 1.79; C4 2.65 -1.82 1.93; H5 3.02 -2.64 2.56; C6 3.46 -0.63 1.75; H7 2.94 0.31 2.02; H8 4.47 -0.64 2.19; C9 -1.90 -0.36 1.80; O10 -2.71 -0.55 2.66; C11 0.21 -0.29 3.56; O12 0.39 -0.52 4.67; C13 0.89 1.72 1.82; O14 1.28 2.43 2.69; Al(s) 0.67 -0.88 -0.24; Co(s) 0.71 1.58 -0.03; Co(s) -1.68 -0.13 -0.03; Co(s) 3.05 -1.75 -0.01; Co(s) 0.78 -3.35 -0.09; Al(s) 3.02 0.76 -0.11"}, "doubts": ["Some of these results are doubtful; see the notes after them."], "notes_on_the_results": {"doubts": ["It has a moment, but r²SCAN+rVV10 would make the whole slab a magnet. So that method ran without spin, and its energy includes rev-vdW-DF2's change with spin, of -0.05 eV.", "It had the program's warning on its electronic state: unconfirmed state.", "In DFT 1 of its 4 starts didn't stay whole, and the lowest of those became Co(CH2CHCH)(CO)2* + CO*, so this minimum may be a high and short-lived one, whose energy is no guide to how strongly the face binds it."]}, "run_times": ["a search for a fragment's poses with the learned potential PET-MAD (126 atoms): 1,849 s on 16 vCPUs (AMD EPYC).", "relaxations with a learned potential, and not DFT (126 atoms): 43 s on one shared H100.", "rev-vdW-DF2 relaxation of a slab, 5 runs (112 to 126 atoms): 90 to 992 s each on 16 vCPUs (AMD EPYC).", "rev-vdW-DF2 single point on a slab, with a search for lower electronic states, 4 runs (112 to 126 atoms): 39 to 2,283 s each on 16 vCPUs (AMD EPYC).", "r²SCAN+rVV10 single point on a slab, with a search for lower electronic states, 2 runs (112 to 126 atoms): 229 to 251 s each on 16 vCPUs (AMD EPYC).", "optB88-vdW single point on a slab, with a search for lower electronic states, 2 runs (112 to 126 atoms): 59 to 2,950 s each on 16 vCPUs (AMD EPYC).", "RPBE single point on a slab, with a search for lower electronic states, 2 runs (112 to 126 atoms): 37 to 2,433 s each on 16 vCPUs (AMD EPYC).", "rev-vdW-DF2 force constants of an adsorbate by finite differences in the DFT code, 3 runs (126 atoms): 1,751 to 2,189 s each on 16 vCPUs (AMD EPYC)."]}